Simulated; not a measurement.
{"property": "adsorption energy beyond DFT", "adsorbate": "CF2", "adsorbate_name": "difluorocarbene", "adsorbate_formula": "CF2", "surface": "bare anatase TiO₂(101)", "series": ["Adsorption of CFx on bare anatase TiO₂(101), changing the number of F", "Adsorption of CF2 on bare oxides, changing the oxide", "Adsorption of CF2 on bare TiO₂ and SrTiO₃, changing the form and face"], "definition": "The energy of the slab with one adsorbate, less those of the relaxed clean slab and the free adsorbate, so that a negative one means binding. It has no zero-point, thermal or spin–orbit term.", "slab": "The slab was cut from the bulk crystal, with 4 corrugated layers, of which the lowest is held. Its back is bare and relaxed. Its cell has 96 O and 48 Ti, and one adsorbate on one side, which is 0.86 per nm².", "structures": "A value beyond DFT is from single points on r²SCAN+rVV10's lattice and structures, and not at its own minimum. The structure with the adsorbate is the lowest found in which it stays whole, from poses that learned potentials proposed. Its C is bonded to 1 O and 1 Ti of the surface.", "methods": {"RPA": "Exact exchange and the RPA's correlation on PBEsol's orbitals, with PAW, cutoffs of 570 eV for the orbitals and 200 eV for the response, and the DFT code's own corrections for that cutoff and for the mesh. It takes the whole slab, without spin, in a cell 26 Å high, with the Γ point, and the free adsorbate in a box. rSE adds renormalised single excitations.", "the functionals": "Plane-wave PAW DFT, with a dipole correction and Gaussian smearing of 0.01 eV, extrapolated to none. r²SCAN+rVV10 relaxed the slabs at a cutoff of 570 eV with the Γ point. rev-vdW-DF2, RPBE-D3, HSE06-D3 and ωB97M-V are self-consistent single points on those structures, at 510 eV (570 for ωB97M-V). D3 is the dftd3 library's, with zero damping for RPBE and Becke–Johnson damping for HSE06. The free adsorbate is in a box, at Γ. The DFT code's cutoffs are the middle of a smooth edge, and its single points have its search for lower electronic states. The slab's runs have no spin, and that with the adsorbate was tested for a magnetic state."}, "known_errors": {"beyond DFT": "This sort of face and adsorbate is unchecked against measurements. Against 13 measured energies of small molecules on bare TiO₂, RPA+rSE erred by 0.23 eV (29%) on average, nearly all by binding too strongly, which missed our marks; RPA erred by 0.06 eV (8%) on average, which met our marks; r²SCAN+rVV10 erred by 0.14 eV (18%) in the same cases. rSE can overshoot in bonds to a metal with an empty d shell. In 76 adsorptions on covalent faces, mostly weak ones (with a median of 0.4 eV), correcting a cluster to CCSD(T) moved RPA+rSE by 0.03 eV (6%) on average, and the RPA alone lay 0.09 eV (17%) from the result. In tests of convergence alone, a finer mesh or a higher response cutoff moved the RPA by 0.01 eV (1%) on average.", "the functionals": "Against 25 measured energies of small molecules on bare MgO, TiO₂ and ZnO, r²SCAN+rVV10 passed our check. It missed them by 0.12 eV on average (20% of their mean), always binding too strongly, and changes between like cases by 0.08 eV (23%). The other methods' errors in the energies were 9% in rev-vdW-DF2, 17% in RPBE-D3, 24% in HSE06-D3 and 19% in ωB97M-V. None of those adsorbates had F, so this case counts as unchecked. In 76 adsorptions of molecules on silicon and, less often, its oxide and nitride, mostly weak ones, the mean differences from our values corrected to CCSD(T) were 8% (0.05 eV) for r²SCAN+rVV10, 10% for rev-vdW-DF2, 12% for ωB97M-V, 15% for RPBE-D3 and 17% for HSE06-D3. In 70 random cases, two searches that were at least as thorough as this one differed by over 0.05 eV in five (by up to 1.2 eV, or about 50%), and in a sixth only one of them found a minimum with the molecule whole. So a lower structure is missed in a few per cent or more. In 25 cases, 1.3 to 2 times the area moved the energy by 0.02 eV on average (1%), and 0.19 at most. In 27 cases on nine crystalline faces, a slab half as thick again moved it by 0.01 eV on average (1%) and 0.08 at most, but on rutile TiO₂(110) the thickness moved it by up to 0.3 eV (12%)."}, "notes": ["In r²SCAN+rVV10 the search also met a lower product of a reaction, so the whole adsorbate is at best metastable."], "adsorption_energy_eV": {"RPA+rSE": -1.09, "RPA": -1.13, "r²SCAN+rVV10": -1.61, "rev-vdW-DF2": -1.41, "RPBE-D3": -1.14, "HSE06-D3": -1.65, "ωB97M-V": -1.36}, "agreement": "All the methods agree on the sign.", "parts_of_RPA+rSE_eV": {"without_correlation": -0.76, "RPA_correlation": -0.37, "single_excitations": 0.04}, "structure": {"about": "In Å, from the slab's nearest atom, with z along the outward normal.", "cell_ang": [[11.325, 0.0, 0.0], [0.0, 10.247, 0.0], [0.0, 0.0, 30.0]], "adsorbate": ["C 0.00 -1.03 0.89", "F -1.08 -0.98 1.69", "F 1.09 -0.98 1.68"], "nearest_atoms_of_the_slab": ["O 0.00 0.00 0.00", "Ti 0.00 -1.94 -1.00", "O 1.91 -2.31 -0.86", "O -1.91 -2.31 -0.86", "Ti 0.00 0.98 -1.65", "O 3.78 -0.20 -0.17", "O -3.77 -0.20 -0.17", "O 0.00 -0.76 -2.48", "O 0.00 -3.77 -1.58", "O 1.88 1.36 -1.58"]}, "run_times": ["the RPA on PBEsol's orbitals, in the DFT code, 2 runs (3 to 147 atoms): 18 to 69 s each on one H200.", "the RPA on PBEsol's orbitals, in the DFT code (144 atoms): 75 s on one H100."]}